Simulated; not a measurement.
{"formula": "ZrAuZn", "space_group": "Immm", "property": "optical response and colour of a metal", "method": {"name": "r²SCAN", "program": "dft", "known_error": "In our tests on 21 metals, its reflectance near 633 nm missed the measured one by 4 percentage points in the median, but by 19 to 28 in copper, TiN and AuAl₂, and in an earlier test by 38 in VN."}, "notes": ["The spectrum is that of independent particles, without local fields or spin–orbit coupling. The free electrons' damping isn't calculated, but taken as 0.1 eV. The transitions between bands are smeared by 0.1 eV, and their lifetimes, which would smooth peaks and dips, are left out.", "A reflectance is a flat surface's at normal incidence, and the colour is that of its mirror reflection in daylight. They and ε are means over polarisations. The film is free-standing and has that mean ε, and the sunlight is AM1.5G. The sphere is far smaller than the wavelength, and a value for a range is a mean over photon energy.", "r²SCAN puts the filled d bands of Au too high, so any transitions from them begin too low, in a true metal by some tenths of an eV.", "The lowest plasmon is taken as the first energy at which ε₁ rises through zero with an ε₂ under 2, or under 5 if that zero is sharp. The strongest peak of energy loss can lie far higher. Over 8 eV ε₁ often grazes zero, so the plasmon can be many eV wide, and another zero could have counted. Its energy hasn't been tested against measurement."], "structure": {"cell": {"a": 4.547, "b": 5.798, "c": 7.979}, "sites": [["Zr", "4g", 0, 0.2525, 0], ["Au", "4i", 0, 0, 0.3254], ["Zn", "4j", 0.5, 0, 0.1607]], "relaxed_in": "r²SCAN", "starting_structure": "a calculated one from the Alexandria database"}, "values": {"unscreened_plasma_energy_of_free_electrons_eV": 5.11, "least_unscreened_plasma_energy_over_polarisations_eV": 3.3, "polarisation_of_plasmon_and_onset": "along b", "lowest_plasmon_eV": 13.92, "interband_onset_eV": null, "reflectance_percent": {"450 nm": 54, "550 nm": 62, "633 nm": 62, "650 nm": 62}, "permittivity_at_633_nm": {"ε1": -6.8, "ε2": 26}, "interband_ε2": {"0.5 eV": 46, "0.75 eV": 30, "1 eV": 31, "1.25 eV": 34, "1.5 eV": 31, "2 eV": 25, "3 eV": 12, "5 eV": 8.9}, "plasmonic_quality_−ε1/ε2_at_633_nm": 0.26, "colour_CIELAB": {"L*": 83, "a*": 0, "b*": 7, "C*": 7}, "sunlight_absorbed_by_an_opaque_piece_percent": 38, "daylight_through_a_10_nm_film_percent": 22, "width_of_hyperbolic_range_eV": 0.0, "absorption_of_a_small_sphere_in_water_um2_per_um3": {"400 to 700 nm": 15, "700 to 1350 nm": 3.9}, "mean_interband_ε2_from_800_to_2500_nm": 33}, "ground_state": {"method": "r²SCAN", "program": "dft", "energy_above_hull_meV_per_atom": 19, "magnetic_order": "none"}, "notes_on_the_results": {"notes": ["The free electrons' plasma energy is 5.11 eV (3.4 along a, 7.5 along b and 3.3 along c). The plasmon is given for light polarised along b, where the crystal conducts best. That polarisation's ε₁ first rises through zero at 4.52 eV, but with an ε₂ of 7.0 that is too damped to count as a plasmon. The lowest zero that is sharp, or has little loss, is the plasmon at 13.92 eV.", "Up to 8 eV, the mean ε₂ of the transitions between bands has local peaks of 11 at 4.3 eV and 11 at 5.6 eV. For light polarised along b, the ε₂ of the transitions between bands is already over 1 at 0.3 eV, the lowest energy that is looked at, so no onset is given. A clear window, in which it stays under 1 just above the plasmon, is looked for only where the plasmon lies under 5 eV.", "At 633 nm, by axis, ε is 1.4 + 23i along a, −19 + 30i along b and −3.2 + 25i along c. Depending on the polarisation, it reflects 55% along a, 73% along b and 60% along c, a contrast of 17 points by the unrounded values.", "Between 0.5 and 5 eV, a small sphere of it in water absorbs with its most prominent peak at 3.92 eV, where its cross-section for each volume is 52 μm² per μm³ and ε is −3.0 + 4.8i for the polarisation that absorbs most. The sphere's plasmon needs ε₁ near −3.5 and a small ε₂.", "From 2.34 eV to 4.33 eV, ε₁ is negative for one polarisation and positive for another, and that is the widest of several such stretches. But to count as hyperbolic it has to be larger in size than ε₂ in both, and no such range is 0.05 eV wide. Within that stretch it comes nearest at 4.06 eV, where ε is 2.8 + 9.6i along a, −1.6 + 5.2i along b and 2.4 + 9.6i along c.", "The remaining notes are on the crystal's structure and ground state.", "The crystal lies 19 meV per atom above another structure of this formula, one from Alexandria in space group P6_3/mmc."]}, "run_times": {"this_property": ["r²SCAN single point with independent-particle optics (6 atoms, 600 k-points, 87 bands, k·p interpolation between the k-points): 2.2 min on 4 vCPUs (Intel Xeon)."]}}